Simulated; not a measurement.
{"formula": "RhPt6Cu", "space_group": "P4/mmm", "property": "magnetocrystalline anisotropy and orbital moments", "method": {"name": "r²SCAN with spin–orbit coupling, in the projected form, by second variation, summed by tetrahedra", "program": "dft", "known_error": "On 20 ferromagnetic metals in our tests, given their measured structures and orders, it had the measured easy direction for 16 and the anisotropy constant within a factor of two for 10, but another order can reverse its sign. r²SCAN has no unique form for spins that can tilt. On 60 random magnets with small cells, in the DFT code but with smearing, older PAW data and coarser k-meshes, the spin–orbit part in its multicollinear form, which we trust less, differed from the projected form's by a median of 21%, and had the other sign for 6. In the projected form, second variation came within 10% of self-consistent runs for 56 of the 58 of those that had both."}, "notes": ["The anisotropy field is 2K/M, the magnetic hardness is √(K/μ₀M²), and the bound on the energy product is for a coercivity as large as that field.", "With so heavy an element, second variation can be a third off a self-consistent result.", "The anisotropy is for 0 K, and includes the dipolar energy. We haven't tested the orbital moments against measurements.", "An element's sites are numbered as they come in the structure.", "The remaining notes are on the crystal's structure and ground state.", "The magnetic orders were compared without spin–orbit coupling, which is strong on Rh, and can change which is lowest.", "r²SCAN can give a metal moments that are too large, or that the real one lacks, and can choose the wrong order."], "structure": {"cell": {"a": 3.895, "c": 7.756}, "sites": [["Rh", "1a", 0, 0, 0], ["Pt", "1c", 0.5, 0.5, 0], ["Pt", "1d", 0.5, 0.5, 0.5], ["Pt", "4i", 0, 0.5, 0.2537], ["Cu", "1b", 0, 0, 0.5]], "relaxed_in": "r²SCAN", "starting_structure": "a calculated one from the Alexandria database"}, "values": {"anisotropy_constant_MJ_per_m3": 5.98, "anisotropy_energy_meV_per_magnetic_atom": 4.4, "easy_axis": "c", "direction_is_clear_of_the_k_point_error": true, "anisotropy_field_T": 58, "magnetic_hardness_parameter": 10.56, "bound_on_the_energy_product_kJ_per_m3": 13, "spin_magnetisation_T": 0.26, "orbital_moments_μB": {"spins along c": {"Rh": -0.023, "Pt1": 0.082, "Pt2": 0.053, "Pt3": 0.052, "Cu": -0.016}, "spins along [110]": {"Rh": 0.025, "Pt1": 0.053, "Pt2": 0.052, "Pt3": 0.059, "Cu": -0.01}}}, "ground_state": {"method": "r²SCAN", "program": "dft", "energy_above_hull_meV_per_atom": 4, "magnetic_order": "ferromagnetic"}, "notes_on_the_results": {"notes": ["Spin–orbit coupling is added to the collinear state by second variation. In r²SCAN the spin moments within atomic spheres are Rh 1.11, Pt1 0.25, Pt2 0.20, Pt3 0.28 μB.", "The easy axis is c. Spins at right angles to it, along [110], cost 4.40 meV per magnetic atom more, so K = 5.98 MJ/m³, to within about 0.70 from the k-points and how they are summed.", "In meV per magnetic atom, the energy along [110] less that along c is made of +3.37 from spin–orbit coupling in second variation with smearing, +1.03 from removing the smearing and +0.00 from the dipolar fields between the atoms (without a sample's shape). Half the change in each element's spin–orbit energy is Rh −1.02, Pt +4.06, Cu −0.16. That splits what two elements cause together equally between them, and would add up to the first part if second order were exact.", "Orbital moments are means over a site's atoms, projected on orthogonalised (Löwdin) atomic orbitals, in second variation, and positive where parallel to the atom's spin.", "The dipolar part is summed over the spin density of the run without spin–orbit coupling. It leaves out each atom's field on itself, taking an atom to be all the points that lie nearest to it.", "In its projected form, r²SCAN sees the spin density only along the direction that is being tested, so a tilt of the spins away from that direction has no exchange field.", "The finest k-mesh has 11,664 points. The directions' energies are summed on it by tetrahedra, which have no smearing but converge more slowly with the k-mesh. The density, the spin and orbital moments and the elements' shares have a Gaussian smearing of 0.1 eV. The PAW data and the cutoff, of 627 eV, are the defaults of the DFT code."]}, "run_times": {"this_property": ["r²SCAN single point (8 atoms, 432 k-points, spin-polarised): 18 s on 4 vCPUs (Intel Xeon).", "NumPy and SciPy, dipolar sum over the spin density: 3 s on 4 vCPUs (Intel Xeon).", "r²SCAN single point with force-theorem magnetic anisotropy, continued from the converged state, 2 runs (8 atoms, 432 k-points, spin-polarised): 2.8 min (3,456-point k-mesh for the non-self-consistent bands) and 7.2 min (11,664-point k-mesh for the non-self-consistent bands) on 4 vCPUs (Intel Xeon).", "Together these used 41 vCPU-minutes."]}}